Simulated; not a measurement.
{"material": "amorphous SiO₂/largely crystalline HfO₂ with an oxide layer of 50% Ge and 50% Rb, at 3.6×10¹⁴ cations/cm²", "family": "thinner and thicker dipole layers between amorphous silica and largely crystalline hafnia", "design": {"dopant": "Rb", "codopant": "Ge", "share": 50, "cations": 4}, "added_cations_1e14_per_cm2": {"Ge": 1.81, "Rb": 1.81}, "method": "Learned potentials made this structure. NEP89 quenched the two films, and PET-MAD relaxed them, and then, with every mass set to 25 u, melted the middle of the stack at 5000 K, held it at 3200 K for 4.5 ps, cooled it to 1400 K in 9 ps and then to 100 K, and relaxed it. r²SCAN at 500 eV (PAW, Γ point, dipole correction) then relaxed it for up to 12 steps, towards 0.12 eV/Å. Atoms tagged 0 stayed where the potentials put them, and those tagged 2 moved as one body. The undoped stacks' and crystalline oxides' values were calculated beforehand in the DFT code, with the same PAW files. A threshold shift is the vacuum step of a blank, which is the same stack with a layer of HfO₂, less this stack's. The blank's layer has as many cations as this one. What HSE06 adds to the blank is taken from a blank with eight. No cell was tested for whether bonds still join the silica to the hafnia.", "check_against_measurements": "At this dose the method failed its check. With La, Al and Y, mean shifts from the blank were 0.165 V off, where predicting no shift gives 0.166, though the three came out in the measured order. From the stack with no layer, which wasn't the check's zero, they were 0.05 V off. The measured values were interpolated or scaled from other doses, and the other elements and quantities are unchecked at this one. No measured shift was compared for Ge. No measured shift was compared for Rb.", "limits": "There is no silicon channel, gate metal or fixed charge, and the layer was put at the interface by hand. The potentials have no explicit long-range electrostatics. PET-MAD's energies favour large dipoles more than r²SCAN's do, so it probably exaggerates differences between layers. The slab's free faces can set its gap. The melt's height is fixed by an assumed volume for each oxide, which the added thickness mostly repeats.", "note": "This is one small glass. Its step scatters from glass to glass by 0.6 to 1.2 V, depending on the layer, so only the mean of many is a prediction. A state's shares are as the DFT code divides it among the atoms, and another division would give other shares.", "zero_of_the_shifts": "The blank only adds HfO₂ to HfO₂, which should shift nothing, yet its vacuum step lies 0.21 ± 0.05 V from that of the stack with no layer, for an unknown cause. So the zero of these shifts is unsure by about that much, and those from the blank were mostly more negative than the measured ones.", "threshold_shift_of_all_cells_V": {"mean": -0.811, "standard_error": 0.086, "cells": 125, "mean_from_the_stack_with_no_layer": -0.596}, "r2SCAN": {"vacuum_step_hafnia_less_silica_eV": 0.335, "slab_gap_eV": 3.587, "highest_filled_state_shares": {"O": 0.94, "Si": 0.0, "Hf": 0.05, "Ge": 0.0, "Rb": 0.01}, "lowest_empty_state_shares": {"O": 0.67, "Si": 0.29, "Hf": 0.01, "Ge": 0.01, "Rb": 0.02}, "threshold_shift_V": -1.583, "largest_force_left_eV_per_angstrom": 0.117, "dopants": {"Ge": {"effective_coordination_number": 4.43, "oxygen_bond_angstrom": 1.793, "share_of_its_oxygens_on_Si": 0.56, "share_of_its_oxygens_on_Hf": 0.44}, "Rb": {"effective_coordination_number": 7.39, "oxygen_bond_angstrom": 3.045, "share_of_its_oxygens_on_Si": 0.6, "share_of_its_oxygens_on_Hf": 0.47}}, "Si_O_Si_bridges": 44, "oxygens_on_one_Si": 8, "O_O_bonds": 0}, "structure_from_the_learned_potentials": {"cell_angstrom": [10.5, 10.5, 28.0], "elements": "O O O O O O O O O O Si O O Si O Si O Si Si Si O O Si O Si Si O O O O O O O O O Si Si Si Si O O O O Si Si Si Si O O O O O O Si O Si Si Si O Si Si O O O Si O O O O O O O Hf O O Hf O O O Hf Hf O Hf O Hf Hf Hf Hf O Hf O O Hf O O O Hf Hf Hf O O O O O O O O O O O O Hf Hf O Hf Hf O O O Hf O O Hf O O O O O Hf O O O O O O Hf O O Hf O O O O Hf O O O O O Ge Ge Rb Rb", "tags": "000000101001100110010111001110000001011111110011010100101011101010111111111211222211112211212122112222211112221211221211111121212122122122112222111111111", "positions_angstrom": [[5.554, 1.892, 6.279], [6.562, 4.452, 5.77], [10.26, 9.547, 7.716], [0.335, 1.472, 8.835], [4.855, 10.169, 7.643], [3.696, 0.195, 5.302], [8.209, 6.668, 11.694], [0.95, 10.071, 5.389], [10.336, 7.922, 12.669], [6.982, 8.707, 7.744], [5.445, 3.518, 6.573], [5.763, 6.574, 12.708], [6.897, 0.97, 11.072], [2.313, 3.588, 6.206], [0.058, 5.784, 7.981], [3.453, 7.719, 9.667], [1.384, 5.805, 13.055], [0.138, 5.9, 6.367], [1.889, 1.726, 8.438], [4.848, 7.869, 12.341], [4.656, 7.613, 8.548], [2.11, 6.993, 9.172], [0.362, 6.869, 13.845], [7.749, 3.24, 9.638], [2.177, 0.62, 5.762], [10.296, 10.442, 9.044], [7.257, 4.477, 12.77], [0.462, 1.229, 13.375], [1.844, 3.22, 12.271], [8.821, 9.131, 5.685], [3.919, 3.954, 6.115], [5.776, 3.847, 8.163], [0.394, 7.495, 6.017], [2.238, 0.575, 7.371], [6.264, 9.827, 5.503], [6.917, 9.826, 11.2], [7.304, 8.705, 6.13], [1.925, 1.731, 12.986], [0.66, 6.264, 9.444], [5.13, 9.934, 18.339], [8.776, 0.526, 9.44], [6.406, 5.409, 10.336], [2.56, 0.472, 12.035], [0.87, 4.594, 12.084], [7.601, 5.665, 6.213], [6.919, 4.729, 8.967], [9.406, 1.659, 13.263], [3.224, 9.313, 9.943], [7.612, 5.646, 7.835], [0.977, 5.048, 10.491], [9.173, 5.46, 5.766], [9.848, 4.324, 12.433], [2.057, 3.175, 7.754], [10.387, 9.056, 6.173], [0.776, 9.948, 10.246], [5.102, 0.3, 6.159], [6.913, 5.771, 11.892], [5.566, 8.991, 8.509], [10.115, 7.346, 10.089], [2.301, 10.482, 10.519], [8.187, 1.791, 10.365], [7.103, 7.134, 5.676], [4.083, 7.212, 11.048], [1.957, 2.213, 5.34], [9.306, 7.81, 11.445], [1.336, 4.87, 5.856], [6.02, 9.383, 9.951], [5.933, 9.173, 12.343], [3.036, 1.578, 14.125], [8.407, 9.165, 11.257], [2.754, 1.382, 9.753], [9.141, 1.946, 11.674], [3.066, 5.468, 18.411], [10.091, 1.777, 16.979], [8.351, 7.027, 19.067], [1.311, 7.271, 21.165], [7.708, 4.454, 15.447], [7.182, 1.508, 16.558], [8.311, 5.906, 22.641], [10.062, 4.606, 22.27], [4.814, 2.022, 21.168], [4.814, 5.903, 22.637], [10.057, 5.569, 18.529], [8.088, 4.547, 18.268], [1.354, 2.99, 17.426], [8.4, 8.289, 17.353], [6.56, 9.855, 22.267], [6.564, 4.61, 22.268], [8.485, 0.459, 13.829], [6.584, 0.81, 18.566], [6.56, 8.382, 20.875], [1.252, 6.895, 18.86], [1.31, 2.021, 21.169], [10.326, 9.405, 17.456], [1.31, 8.711, 22.69], [8.309, 0.653, 22.645], [4.588, 8.264, 17.346], [9.905, 0.545, 18.533], [10.059, 9.857, 22.268], [3.062, 3.132, 20.884], [10.062, 3.132, 20.882], [8.308, 8.712, 22.687], [4.815, 3.463, 22.695], [4.888, 1.832, 19.066], [1.282, 1.476, 19.029], [3.751, 8.512, 13.285], [3.122, 6.932, 16.952], [4.808, 0.653, 22.64], [10.062, 8.382, 20.878], [3.061, 8.384, 20.878], [1.289, 4.306, 18.985], [8.311, 7.27, 21.163], [1.26, 7.959, 17.027], [7.592, 9.332, 15.821], [4.81, 7.271, 21.163], [3.062, 4.606, 22.27], [2.612, 4.367, 16.821], [1.312, 5.902, 22.638], [2.619, 9.28, 17.881], [6.472, 5.814, 18.59], [9.901, 6.937, 17.041], [9.531, 6.068, 14.355], [4.134, 10.317, 14.122], [5.839, 0.778, 14.245], [8.312, 3.463, 22.695], [8.085, 9.868, 18.583], [10.059, 5.854, 20.683], [8.328, 1.899, 19.01], [8.312, 2.02, 21.17], [2.859, 1.668, 16.999], [1.311, 3.46, 22.698], [3.054, 0.605, 20.684], [9.154, 2.841, 14.361], [3.061, 5.855, 20.684], [10.057, 0.604, 20.685], [3.254, 0.569, 18.513], [4.811, 8.711, 22.691], [6.558, 0.605, 20.684], [8.553, 3.248, 16.767], [4.946, 4.667, 18.232], [1.308, 0.652, 22.642], [6.563, 5.855, 20.68], [6.564, 3.133, 20.881], [3.06, 9.858, 22.268], [1.075, 7.685, 15.023], [6.48, 7.311, 17.181], [10.269, 4.279, 16.91], [4.737, 7.09, 19.092], [4.33, 9.475, 15.774], [7.294, 0.371, 15.131], [8.697, 4.556, 13.914], [4.81, 3.434, 15.605], [4.757, 2.975, 11.177]]}, "structure_after_r2SCAN": {"cell_angstrom": [10.5, 10.5, 28.0], "elements": "O O O O O O O O O O Si O O Si O Si O Si Si Si O O Si O Si Si O O O O O O O O O Si Si Si Si O O O O Si Si Si Si O O O O O O Si O Si Si Si O Si Si O O O Si O O O O O O O Hf O O Hf O O O Hf Hf O Hf O Hf Hf Hf Hf O Hf O O Hf O O O Hf Hf Hf O O O O O O O O O O O O Hf Hf O Hf Hf O O O Hf O O Hf O O O O O Hf O O O O O O Hf O O Hf O O O O Hf O O O O O Ge Ge Rb Rb", "tags": "000000101001100110010111001110000001011111110011010100101011101010111111111211222211112211212122112222211112221211221211111121212122122122112222111111111", "positions_angstrom": [[5.554, 1.892, 6.279], [6.562, 4.452, 5.77], [10.26, 9.547, 7.716], [0.335, 1.472, 8.835], [4.855, 10.169, 7.643], [3.696, 0.195, 5.302], [8.176, 6.658, 11.595], [0.95, 10.071, 5.389], [10.304, 7.895, 12.602], [6.982, 8.707, 7.744], [5.445, 3.518, 6.573], [5.77, 6.581, 12.714], [6.901, 0.976, 11.045], [2.313, 3.588, 6.206], [0.058, 5.784, 7.981], [3.454, 7.703, 9.672], [1.322, 5.772, 13.037], [0.138, 5.9, 6.367], [1.889, 1.726, 8.438], [4.842, 7.859, 12.327], [4.656, 7.613, 8.548], [2.106, 6.983, 9.178], [0.289, 6.846, 13.794], [7.765, 3.251, 9.621], [2.177, 0.62, 5.762], [10.296, 10.442, 9.044], [7.218, 4.457, 12.702], [0.427, 1.205, 13.376], [1.774, 3.204, 12.212], [8.821, 9.131, 5.685], [3.919, 3.954, 6.115], [5.776, 3.847, 8.163], [0.394, 7.495, 6.017], [2.238, 0.575, 7.371], [6.264, 9.827, 5.503], [6.91, 9.833, 11.194], [7.304, 8.705, 6.13], [1.869, 1.739, 12.96], [0.645, 6.276, 9.441], [4.988, 9.913, 18.242], [8.77, 0.534, 9.393], [6.358, 5.402, 10.313], [2.51, 0.451, 12.037], [0.799, 4.576, 12.057], [7.601, 5.665, 6.213], [6.919, 4.729, 8.967], [9.369, 1.628, 13.223], [3.224, 9.295, 9.964], [7.612, 5.646, 7.835], [0.912, 5.052, 10.47], [9.173, 5.46, 5.766], [9.784, 4.295, 12.4], [2.057, 3.175, 7.754], [10.387, 9.056, 6.173], [0.772, 9.937, 10.232], [5.102, 0.3, 6.159], [6.888, 5.775, 11.859], [5.566, 8.991, 8.509], [10.087, 7.372, 10.025], [2.294, 10.467, 10.516], [8.19, 1.79, 10.337], [7.103, 7.134, 5.676], [4.104, 7.174, 11.029], [1.957, 2.213, 5.34], [9.273, 7.804, 11.389], [1.336, 4.87, 5.856], [6.011, 9.409, 9.939], [5.924, 9.158, 12.316], [3.02, 1.652, 14.061], [8.393, 9.169, 11.209], [2.754, 1.362, 9.747], [9.167, 1.921, 11.622], [2.936, 5.459, 18.328], [9.955, 1.741, 16.882], [8.208, 7.03, 18.951], [1.168, 7.259, 21.054], [7.607, 4.406, 15.386], [7.055, 1.466, 16.436], [8.167, 5.894, 22.529], [9.918, 4.594, 22.158], [4.67, 2.01, 21.057], [4.67, 5.891, 22.526], [9.918, 5.562, 18.438], [7.955, 4.55, 18.202], [1.214, 2.981, 17.347], [8.272, 8.272, 17.244], [6.416, 9.843, 22.156], [6.42, 4.598, 22.156], [8.399, 0.44, 13.719], [6.432, 0.777, 18.472], [6.416, 8.37, 20.764], [1.118, 6.896, 18.771], [1.167, 2.009, 21.058], [10.192, 9.381, 17.38], [1.166, 8.699, 22.579], [8.166, 0.641, 22.533], [4.461, 8.243, 17.248], [9.762, 0.521, 18.434], [9.916, 9.845, 22.157], [2.919, 3.12, 20.772], [9.918, 3.12, 20.77], [8.165, 8.7, 22.576], [4.671, 3.451, 22.583], [4.746, 1.819, 18.941], [1.142, 1.468, 18.924], [3.704, 8.507, 13.21], [2.991, 6.917, 16.86], [4.664, 0.641, 22.528], [9.918, 8.37, 20.766], [2.918, 8.372, 20.766], [1.157, 4.306, 18.902], [8.167, 7.258, 21.051], [1.137, 7.951, 16.958], [7.492, 9.296, 15.671], [4.667, 7.259, 21.052], [2.919, 4.594, 22.159], [2.475, 4.355, 16.741], [1.168, 5.89, 22.527], [2.504, 9.269, 17.76], [6.342, 5.811, 18.488], [9.777, 6.915, 16.943], [9.438, 6.059, 14.272], [4.043, 10.329, 14.044], [5.758, 0.773, 14.098], [8.169, 3.451, 22.583], [7.941, 9.858, 18.451], [9.915, 5.842, 20.571], [8.178, 1.896, 18.868], [8.168, 2.008, 21.058], [2.701, 1.638, 16.887], [1.167, 3.448, 22.586], [2.91, 0.593, 20.572], [9.097, 2.808, 14.308], [2.918, 5.843, 20.572], [9.913, 0.592, 20.573], [3.116, 0.559, 18.411], [4.667, 8.699, 22.58], [6.415, 0.593, 20.572], [8.421, 3.202, 16.752], [4.815, 4.662, 18.154], [1.165, 0.64, 22.531], [6.419, 5.843, 20.569], [6.42, 3.121, 20.769], [2.916, 9.846, 22.157], [0.988, 7.69, 14.951], [6.349, 7.3, 17.066], [10.122, 4.248, 16.837], [4.604, 7.086, 18.98], [4.265, 9.496, 15.678], [7.196, 0.349, 15.019], [8.627, 4.522, 13.891], [4.7, 3.427, 15.618], [4.854, 2.923, 11.513]]}, "run_times": ["melt and quench of 2 cells with the learned potential PET-MAD, 64 runs (153 atoms): 1,929 to 5,661 s each on 4 vCPUs (AMD EPYC, Intel Xeon).", "r²SCAN relaxation, 128 runs (153 atoms): 96 to 841 s each on 16 vCPUs (AMD EPYC, Intel Xeon).", "HSE06 single point, 4 runs (153 atoms): 446 to 728 s each on 16 vCPUs (AMD EPYC, Intel Xeon)."]}